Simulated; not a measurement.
{"formula": "SrAu9In2", "space_group": "R-3m", "property": "optical response and colour of a metal", "method": {"name": "r²SCAN", "program": "dft", "known_error": "In our tests on 21 metals, its reflectance near 633 nm missed the measured one by 4 percentage points in the median, but by 19 to 28 in copper, TiN and AuAl₂, and in an earlier test by 38 in VN."}, "notes": ["The spectrum is that of independent particles, without local fields or spin–orbit coupling. The free electrons' damping isn't calculated, but taken as 0.1 eV. The transitions between bands are smeared by 0.1 eV, and their lifetimes, which would smooth peaks and dips, are left out.", "A reflectance is a flat surface's at normal incidence, and the colour is that of its mirror reflection in daylight. They and ε are means over polarisations. The film is free-standing and has that mean ε, and the sunlight is AM1.5G. The sphere is far smaller than the wavelength, and a value for a range is a mean over photon energy.", "r²SCAN puts the filled d bands of Au too high, so any transitions from them begin too low, in a true metal by some tenths of an eV.", "The lowest plasmon is taken as the first energy at which ε₁ rises through zero with an ε₂ under 2, or under 5 if that zero is sharp."], "structure": {"cell": {"a": 5.646, "c": 27.086}, "sites": [["Sr", "3a", 0, 0, 0], ["Au", "3b", 0, 0, 0.5], ["Au", "6c", 0, 0, 0.3335], ["Au", "18h", 0.1644, 0.8356, 0.2481], ["In", "6c", 0, 0, 0.1449]], "relaxed_in": "r²SCAN", "starting_structure": "a calculated one from the Alexandria database"}, "values": {"unscreened_plasma_energy_of_free_electrons_eV": 4.6, "least_unscreened_plasma_energy_over_polarisations_eV": 4.33, "polarisation_of_plasmon_and_onset": "along c", "lowest_plasmon_eV": null, "interband_onset_eV": null, "reflectance_percent": {"450 nm": 58, "550 nm": 56, "633 nm": 59, "650 nm": 62}, "permittivity_at_633_nm": {"ε1": -7.1, "ε2": 11}, "interband_ε2": {"0.5 eV": 102, "0.75 eV": 59, "1 eV": 34, "1.25 eV": 29, "1.5 eV": 18, "2 eV": 11, "3 eV": 9.0, "5 eV": 4.5}, "plasmonic_quality_−ε1/ε2_at_633_nm": 0.62, "colour_CIELAB": {"L*": 80, "a*": 2, "b*": -1, "C*": 2}, "sunlight_absorbed_by_an_opaque_piece_percent": 32, "daylight_through_a_10_nm_film_percent": 31, "width_of_hyperbolic_range_eV": 0.0, "absorption_of_a_small_sphere_in_water_um2_per_um3": {"400 to 700 nm": 21, "700 to 1350 nm": 4.3}, "mean_interband_ε2_from_800_to_2500_nm": 43}, "ground_state": {"method": "r²SCAN", "program": "dft", "energy_above_hull_meV_per_atom": 65, "magnetic_order": "none"}, "notes_on_the_results": {"notes": ["The free electrons' plasma energy is 4.60 eV (4.3 across c and 5.1 along c). The plasmon is given for light polarised along c, where the crystal conducts best. That polarisation's ε₁ first rises through zero at 8.40 eV, but with an ε₂ of 2.3 that is too damped to count as a plasmon. With such a loss a zero counts only if its width is under a fifth of its energy, and this one's width is 4.16 eV. That polarisation has no plasmon up to 22 eV.", "For light polarised along c, the ε₂ of the transitions between bands is already over 1 at 0.3 eV, the lowest energy that is looked at, so no onset is given.", "At 633 nm, by axis, ε is −4.5 + 11i across c and −12 + 13i along c. Depending on the polarisation, it reflects 54% across c and 70% along c, a contrast of 16 points.", "The absorption of a small sphere of it in water has no strong, clear peak between 0.5 and 5 eV, but rises to 94 μm² per μm³ by 5 eV. The sphere's plasmon needs ε₁ near −3.5 and a small ε₂."]}, "run_times": {"this_property": ["r²SCAN single point with independent-particle optics (12 atoms, 256 k-points, 181 bands, k·p interpolation between the k-points): 3.1 min on 4 vCPUs (Intel Xeon)."]}}